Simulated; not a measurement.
{"formula": "Fe3PdSb8", "space_group": "P2/m", "property": "orbital make-up of the electronic states", "method": {"name": "r²SCAN, with Löwdin's projections of the states", "program": "our DFT code", "known_error": "In our tests on 61 crystals, our DFT code and VASP agreed within 0.05 eV on a centre and 1 point on a share nine times in ten, but another choice of orbitals often changes a share by 10 to 60% of itself, and typically moves a centre by 0.1 eV, or by 0.3 for an early metal's d and 0.7 for a metal's p."}, "notes": ["Our DFT code projects the states on free atoms' orbitals, made orthogonal by Löwdin's method, and our own script averages over energy, so counts and shares are approximate.", "A shell's centre is the mean energy of the middle 80% of its filled states, over all its element's atoms, and its marks are the means around their 10% and 90% points. Its count includes its share of the bonds, so a formally empty shell has one too.", "Energies are from the Fermi level, and states are counted down to −12 eV, or −17 for Sb 5s and Sb 5p. A shell may have gaps between its marks, so its centre is a mean and needn't be a level. Weight in a distant band can pull a mark far out, and the centre too.", "Densities of states are of both spins, and are converged to about 5%, except beside narrow peaks and in dips. Those at the Fermi level are averaged over about 0.1 eV, so beside a steep edge they take in its tail.", "The rest of the states lies in shells that aren't named, such as most elements' outer s, or in no orbital, as between the atoms. Most metals' empty p shells aren't projected on, so their neighbours' counts and shares take in part of that weight.", "These states are calculated without spin–orbit coupling, which would split Sb 5p.", "The remaining notes are on the crystal's structure and ground state.", "r²SCAN puts the magnetic metals Cr, Fe and Co too low in energy beside many of their compounds, so one that has been made can seem unstable, most of all where that element is among its competing phases.", "r²SCAN can give a metal moments that are too large, or that the real one lacks, and can choose the wrong order."], "caution": "The crystal's structure or ground state is in some doubt; see the notes after the results.", "values": {"filled_shells": {"Fe 3d": {"electrons_per_atom": 7.0, "centre_eV": -1.98, "lower_mark_eV": -3.8, "upper_mark_eV": -0.6}, "Pd 4d": {"electrons_per_atom": 9.2, "centre_eV": -3.97, "lower_mark_eV": -5.5, "upper_mark_eV": -2.5}, "Sb 5s": {"electrons_per_atom": 1.7, "centre_eV": -9.46, "lower_mark_eV": -11.6, "upper_mark_eV": -5.0}, "Sb 5p": {"electrons_per_atom": 3.3, "centre_eV": -3.27, "lower_mark_eV": -7.0, "upper_mark_eV": -1.0}}, "states_at_the_fermi_level_per_eV_per_atom": 0.18, "mean_states_per_eV_per_atom_in_ranges_from_the_fermi_level": {"−1.5 to 0 eV": 0.72, "−0.3 to 0 eV": 0.29, "0 to 0.3 eV": 0.24, "0 to 1.5 eV": 0.52}, "shares_at_the_fermi_level_percent": {"Fe 3d": 46, "Sb 5p": 42, "Sb 5s": 5, "Pd 4d": 4, "the rest": 4}, "states_at_the_fermi_level_per_eV_per_atom_of_its_element": {"Fe 3d": 0.33, "Pd 4d": 0.08, "Sb 5s": 0.013, "Sb 5p": 0.11}}, "structure": {"cell": {"a": 5.711, "b": 3.428, "c": 13.122, "beta": 89.89}, "sites": [["Fe", "1a", 0, 0, 0], ["Fe", "2n", 0.4996, 0.5, 0.7517], ["Pd", "1c", 0, 0, 0.5], ["Sb", "2m", 0.1994, 0, 0.6876], ["Sb", "2m", 0.2039, 0, 0.1791], ["Sb", "2n", 0.305, 0.5, 0.9282], ["Sb", "2n", 0.3199, 0.5, 0.4242]], "relaxed_in": "r²SCAN", "starting_structure": "a calculated one, made by putting other elements into a structure from the Materials Project or the Crystallography Open Database and relaxing it with the learned potential PET-OMat"}, "ground_state": {"method": "r²SCAN", "program": "our DFT code", "energy_above_hull_meV_per_atom": 58, "magnetic_order": "antiferromagnetic", "kind_of_order_is_decided_in_this_method": false}, "notes_on_the_results": {"notes": ["Within 1.5 eV of the Fermi level the density of states, per eV and atom and averaged over about 0.1 eV, is highest (1.17) at the lower end of that range. Within 1.5 eV of the Fermi level it is lowest (0.18) at the Fermi level.", "The remaining notes are on the crystal's structure and ground state.", "The magnetic order is undecided, since the lowest states are too close to rank with confidence."]}, "run_times": {"this_property": ["Our DFT code, r²SCAN single point with density of states (24 atoms, 90 k-points, 570-point k-mesh for the density of states, spin-polarised): 6.3 min on 16 vCPUs (AMD EPYC)."]}}